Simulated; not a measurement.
{"formula": "BaMgAlGe2", "space_group": "I-4m2", "property": "electric field gradients and quadrupole couplings", "method": {"name": "r²SCAN", "program": "dft", "known_error": "In our tests on 74 crystals, 83 quadrupole couplings of various elements lay typically 10% from the measured ones, and within 25% four times in five, though small ones can be far off."}, "notes": ["The gradients are for atoms at rest. Vzz is the tensor's principal value of largest size. A coupling is the size of eQVzz/h, for the isotope's tabulated quadrupole moment Q (Stone, IAEA, INDC(NDS)-0833, 2021)."], "caution": "Some of these results are doubtful; see the notes after them.", "values": {"sites": {"Ba": {"Vzz_1e21_V_per_m2": 4.73, "asymmetry": 0.0, "isotope": "137Ba", "quadrupole_coupling_size_MHz": 27.0, "highest_NQR_line_MHz": 13.5}, "Mg": {"Vzz_1e21_V_per_m2": -0.07, "asymmetry": 0.0, "isotope": "25Mg", "quadrupole_coupling_size_MHz": 0.346, "highest_NQR_line_MHz": 0.104}, "Al": {"Vzz_1e21_V_per_m2": 0.64, "asymmetry": 0.0, "Vzz_axis": "along c", "isotope": "27Al", "quadrupole_coupling_size_MHz": 2.26, "highest_NQR_line_MHz": 0.678}, "Ge": {"Vzz_1e21_V_per_m2": -12.4, "asymmetry": 0.79, "isotope": "73Ge", "quadrupole_coupling_size_MHz": 58.9, "highest_NQR_line_MHz": 9.31}}}, "structure": {"cell": {"a": 4.42, "c": 12.285}, "sites": [["Ba", "2a", 0, 0, 0], ["Mg", "2c", 0, 0.5, 0.25], ["Al", "2d", 0, 0.5, 0.75], ["Ge", "4e", 0, 0, 0.3755]], "relaxed_in": "r²SCAN", "starting_structure": "a calculated one from the Alexandria database"}, "ground_state": {"method": "r²SCAN", "program": "dft", "energy_above_hull_meV_per_atom": 37, "magnetic_order": "none"}, "notes_on_the_results": {"notes": ["By Löwdin's projections, Al's p orbital along the axis of Vzz holds 0.65 electrons, and the two across it 0.76 each on average. These counts move charge from anions to cations, so they compare only between sites with like neighbours, and to about 0.03 electron. In our tests an imbalance of under 0.2 electron followed the gradient poorly.", "At Ba, Mg and Ge, a coarser mesh of k-points may change the gradient by up to a quarter, or by 0.04 × 10²¹ V/m² where it is small."]}, "run_times": {"this_property": ["r²SCAN single point with electric field gradients (5 atoms, 4,000 k-points): 14 s on 16 vCPUs (AMD EPYC).", "r²SCAN single point with electric field gradients (5 atoms, 1,600 k-points): 18 s on 4 vCPUs (AMD EPYC).", "r²SCAN single point (5 atoms, 800 k-points): 15 s on 4 vCPUs (AMD EPYC).", "Together these used 5.9 vCPU-minutes."]}}